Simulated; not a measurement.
{"formula": "Ag7Te5", "space_group": "C2/m", "property": "Bader charges", "method": {"name": "r²SCAN+rVV10, with Bader's analysis of the density", "program": "our DFT code", "known_error": "In our tests on over 100 crystals, our DFT code's and VASP's mean charges of an element differed by 0.01 e in the median, and by about 0.3 e at most, in perchlorates, where our DFT code's match a calculation with all the electrons."}, "notes": ["A Bader charge is not an oxidation state: in a salt it's usually smaller, and in an alloy it also counts how the atoms share the space.", "Our own script averages the atoms' charges, and gives any maximum of the density on a bond between two like atoms of a non-metal or metalloid to those atoms.", "Electrons between the atoms, as in an electride, count as an atom's unless the density has a maximum there.", "The values leave out spin–orbit coupling."], "values": {"mean_charges_e": {"Ag": 0.19, "Te": -0.27}, "mean_basin_volumes_Å3": {"Ag": 20.9, "Te": 30.0}}, "structure": {"cell": {"a": 13.658, "b": 4.044, "c": 10.918, "beta": 100.71}, "sites": [["Ag", "2a", 0, 0, 0], ["Ag", "4i", 0.1474, 0, 0.575], ["Ag", "4i", 0.2444, 0, 0.8336], ["Ag", "4i", 0.4493, 0, 0.7476], ["Te", "2d", 0, 0.5, 0.5], ["Te", "4i", 0.2034, 0, 0.3264], ["Te", "4i", 0.3792, 0, 0.0753]], "relaxed_in": "r²SCAN+rVV10", "starting_structure": "a calculated one from the Alexandria database"}, "ground_state": {"method": "r²SCAN+rVV10", "program": "our DFT code", "energy_above_hull_meV_per_atom": 85, "magnetic_order": "none"}, "run_times": {"this_property": ["Our DFT code, r²SCAN+rVV10 single point with Bader charges (12 atoms, 400 k-points): 18 s on 16 vCPUs (AMD EPYC)."]}}